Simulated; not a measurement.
{"formula": "Sr3Mg8Zn", "space_group": "R3m", "property": "relaxed structure and formation energy", "method": {"name": "r²SCAN", "program": "dft", "known_error": "On alloys and other crystals with few anions or none in our tests, it missed measured formation enthalpies by 0.05 eV per atom and volumes by 1.5% on average. Its competing phases and elements may have used any of our builds. Put on one zero, their energies agreed within 0.13 meV per atom in nine of ten, but about one magnetic run in fifty ended in another state."}, "notes": ["The hull is built from a list of measured and predicted phases of these elements, in the same method. Most of those were relaxed by a learned potential and then loosely by DFT, which in a few left the potential's cell as it was.", "The states at the Fermi level are averaged over about 0.1 eV.", "A label such as Sr1 counts that element's sites, in the structure's order.", "The formation energy is relative to fcc Sr (ferromagnetic in r²SCAN, unlike the real metal; the moments lower that metal by about 8 meV per Sr atom), hcp Mg and hcp Zn.", "Our list of phases has no other structure of this formula, so none was compared."], "values": {"formation_energy_eV_per_atom": 0.001, "energy_above_hull_meV_per_atom": 114, "cohesive_energy_eV_per_atom": 1.71, "band_gap_eV": 0.0, "states_at_fermi_level_per_eV_per_atom": 0.59, "unenhanced_sommerfeld_coefficient_mJ_per_K2_per_mol_of_atoms": 1.4, "density_g_per_cm3": 2.49, "volume_Å3_per_atom": 29.06, "magnetic_order": "none", "dimensions_of_bonding": 3, "is_polar": true, "nearest_neighbours_Å": {"Mg–Mg": 3.09, "Mg–Zn": 3.15, "Sr–Mg": 3.55}, "neighbours": {"Sr1": "12 Mg (3 at 3.55, 3 at 3.66 and 6 at 3.69 Å), 3 Zn at 3.68 Å and 1 Sr at 3.93 Å", "Sr2": "12 Mg (3 at 3.68, 6 at 3.71 and 3 at 3.72 Å) and 4 Sr (3 at 3.91 and 1 at 3.93 Å)", "Sr3": "12 Mg (6 at 3.60, 3 at 3.71 and 3 at 3.91 Å) and 3 Sr at 3.91 Å", "Mg1": "6 Mg (3 at 3.09 and 3 at 3.10 Å), 3 Zn at 3.62 Å and 3 Sr at 3.66 Å [distorted icosahedron]", "Mg2": "6 Mg (3 at 3.15 and 3 at 3.20 Å) and 6 Sr (3 at 3.68 and 3 at 3.71 Å) [icosahedron]", "Mg3": "6 Mg at 3.09 to 3.15 Å and 4 Sr (1 at 3.55, 2 at 3.60 and 1 at 3.72 Å)", "Mg4": "6 Mg at 3.10 to 3.20 Å, 1 Zn at 3.15 Å and 5 Sr (2 at 3.69, 2 at 3.71 and 1 at 3.91 Å) [icosahedron]", "Zn": "3 Mg at 3.15 Å and 3 Sr at 3.68 Å [3 more Mg at 3.62 Å]"}, "lowest_mixture_of_other_formulas": [{"formula": "Sr6Mg23", "space_group": "Fm-3m", "share_of_atoms": 0.439, "formation_energy_eV_per_atom": -0.082, "structure_is_from": "the Materials Project"}, {"formula": "SrMg2Zn", "space_group": "Cmcm", "share_of_atoms": 0.333, "formation_energy_eV_per_atom": -0.156, "structure_is_from": "Alexandria"}, {"formula": "SrMg2", "space_group": "P6_3/mmc", "share_of_atoms": 0.227, "formation_energy_eV_per_atom": -0.111, "structure_is_from": "the Materials Project"}], "energy_above_that_mixture_meV_per_atom": 114}, "structure": {"cell": {"a": 6.272, "c": 30.709}, "sites": [["Sr", "3a", 0, 0, 0], ["Sr", "3a", 0, 0, 0.1279], ["Sr", "3a", 0, 0, 0.5096], ["Mg", "3a", 0, 0, 0.3152], ["Mg", "3a", 0, 0, 0.8165], ["Mg", "9b", 0.1663, 0.8337, 0.9005], ["Mg", "9b", 0.1678, 0.8322, 0.3968], ["Zn", "3a", 0, 0, 0.6458]], "relaxed_in": "r²SCAN", "before_relaxation": {"source": "a calculated one from the Alexandria database", "space_group": "R3m", "cell": {"a": 6.297, "c": 30.659}, "sites": [["Sr", "3a", 0, 0, 0], ["Sr", "3a", 0, 0, 0.1276], ["Sr", "3a", 0, 0, 0.5098], ["Mg", "3a", 0, 0, 0.3157], ["Mg", "3a", 0, 0, 0.8156], ["Mg", "9b", 0.1665, 0.8335, 0.9007], ["Mg", "9b", 0.1674, 0.8326, 0.3973], ["Zn", "3a", 0, 0, 0.6462]]}}, "notes_on_the_results": {"notes": ["DFT reaches this structure both by itself and after a learned potential has taken the relaxation's first steps. No distortion of lower symmetry was looked for, except any that an order of spins or orbitals brings, so the crystal may be unstable against one.", "No moments survive from a start with parallel spins."]}, "run_times": {"relaxation_and_ground_state": ["The learned potential PET-MAD, first guess at the structure, which DFT may not use (12 atoms): 8 s on 4 vCPUs (AMD EPYC).", "r²SCAN single point, 4 runs (12 atoms): from 8 s (108 k-points, light settings) to 49 s (32 k-points, spin-polarised) on 4 vCPUs, summing to 2.2 min.", "r²SCAN relaxation, 4 runs (12 atoms): from 12 s (108 k-points, 3 steps) to 37 s (108 k-points, 5 steps) on 16 vCPUs (Intel Xeon), summing to 84 s.", "r²SCAN relaxation (12 atoms, 49 k-points, 4 steps): 23 s on 4 vCPUs (Intel Xeon).", "r²SCAN single point with band energies (12 atoms, 196 k-points, bands at 88 k-points): 22 s on 16 vCPUs (Intel Xeon).", "Together these used 39 vCPU-minutes."]}}